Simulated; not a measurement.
{"formula": "CdIn4As4Se", "space_group": "R3m", "property": "point defect", "of": {"defect": "Se on As's site", "site": ["As", "3a", 0, 0, 0.049]}, "method": {"name": "r²SCAN+rVV10 supercell at one k-point, searched from several starting structures in PBEsol, corrected for its size, and set against HSE06's band edges", "program": "VASP 6.6.1, with our DFT code for the band edges and the permittivity, and pydefect 0.10.1 for the correction"}, "caution": "Some of these results are doubtful; see the notes after them.", "values": {"host_band_gap_eV": 0.43, "stable_charges": [1, 0], "transition_levels": [{"charges": "+1/0", "above_valence_band_eV": 0.43, "below_conduction_band_eV": 0.01, "kind": "shallow donor"}], "formation_energy_with_fermi_level_at_valence_band_top_eV": {"+1": -0.71, "0": -0.28}, "formation_energy_with_fermi_level_in_mid_gap_eV": -0.49, "growth_for_these_energies": {"favours_the_defect": "most", "chemical_potentials_from_elements_at_0_K_eV": {"Se": -0.93, "As": -0.34}, "in_equilibrium_with": ["the phases into which the crystal would decompose, in its place", "solid InAs from the Materials Project", "solid InSe from the Materials Project"]}, "opposite_growth": {"chemical_potentials_from_elements_at_0_K_eV": {"Se": -1.26, "As": -0.1}, "in_equilibrium_with": ["the phases into which the crystal would decompose, in its place", "solid CdSe from the Materials Project", "solid CdAs from the Materials Project"], "adds_to_formation_energy_eV": 0.57}}, "structure": {"cell": {"a": 4.299, "c": 52.852}, "sites": [["Cd", "3a", 0, 0, 0], ["In", "3a", 0, 0, 0.1983], ["In", "3a", 0, 0, 0.3986], ["In", "3a", 0, 0, 0.5978], ["In", "3a", 0, 0, 0.7984], ["As", "3a", 0, 0, 0.049], ["As", "3a", 0, 0, 0.2484], ["As", "3a", 0, 0, 0.4488], ["As", "3a", 0, 0, 0.8486], ["Se", "3a", 0, 0, 0.6474]], "relaxed_in": "r²SCAN+rVV10", "starting_structure": "a calculated one, made by putting other elements into a structure from the Materials Project or the Crystallography Open Database and relaxing it with the learned potential PET-OMat"}, "ground_state": {"method": "r²SCAN+rVV10", "program": "our DFT code", "energy_above_hull_meV_per_atom": 8, "magnetic_order": "none"}, "notes_on_the_results": {"notes": ["Its formation energy is below zero at every Fermi level, so either the crystal takes up this defect in bulk, or a competing phase that would limit it isn't listed.", "Charges from +1 to −1 were calculated, in a supercell of 70 atoms whose images lie 11.4 Å apart. There, at one mean-value k-point, away from Γ, VASP relaxed twelve defect structures with PBEsol, and then, with r²SCAN+rVV10, the best at each charge that the defect held. A relaxation stops, often at its first step in the second functional, once it is predicted to gain under 4 meV more in the first or 8 meV in the second, and that gain is counted. One that runs out of steps may have up to 50 meV left. The size correction (after Kumagai and Oba) uses a static permittivity of 12.9 to 13.0 by axis, from our DFT code's perturbation theory with r²SCAN. That functional gives this crystal a direct gap of only 0.16 eV, so the permittivity is a rough one, from a coarse k-mesh that avoids the points of high symmetry. Of three sites it is on the one that is lowest at a charge of +1, by 0.15 and 0.46 eV in PBEsol. Its other charges were started only there, and on another site its levels may differ. Of the four sites that As has, only three were calculated.", "Aligned by the mean electrostatic potential, HSE06's valence-band top lies 0.14 eV below r²SCAN+rVV10's, and its conduction-band bottom 0.16 eV above r²SCAN+rVV10's, whose gap is 0.13 eV with the supercell's settings. Unless it is said below, a deep level stays put while those edges move, so its depth changes by that edge's shift.", "The level (+1/0) is shallow: no deeper state of its electron was found by a search that began in PBEsol, and a hydrogen-like model with a calculated band mass of 0.054 free-electron masses binds it by under 0.01 eV.", "At a charge of +1, it has 1 Cd at 2.68 Å and 3 In at 2.73 Å, where As had 1 Cd at 2.59 Å and 3 In at 2.63 Å.", "These energies put the crystal 8 meV per atom above its competing phases of other formulas, which is within the functional's error, so it is taken as level with them, which narrows the chemical potentials' range or fixes them.", "At a charge of −1 the extra electrons spread widely from each of the search's usual starting structures that settled in PBEsol, whose conduction band lies too low. So four distorted starting structures were relaxed again at a k-point where that band lies 0.36 eV higher. None gave a settled structure with those electrons localised in the gap. A DX centre isn't ruled out.", "With so narrow a gap in r²SCAN the bands are far from parabolic, so the band mass is rough, and so is a shallow level's depth. Only the nearest neighbours are listed, so longer bonds may be left out.", "The remaining notes are on the crystal's structure and ground state.", "In r²SCAN+rVV10, a gap as narrow as this crystal's is often half the real one, or less."], "on_the_method": {"known_error": "This sort of defect wasn't checked systematically, but donors' levels deeper than 0.1 eV were 0.4 eV from measured ones on average, and anion vacancies' 0.6 eV; formation energies were 0.5 eV off for Schottky and Frenkel pairs, nearly all in halides, and a like calculation of neutral oxygen vacancies was 0.8 eV off."}}, "run_times": {"this_property": ["Our DFT code, r²SCAN single point, 2 runs (10 atoms): 9 s (49 k-points) and 22 s (169 k-points) on 4 vCPUs (AMD EPYC).", "Our DFT code, r²SCAN single point with band energies, 3 runs (10 atoms, 100 k-points): from 14 s (bands at 8 k-points) to 24 s (bands at 55 k-points) on 4 vCPUs (AMD EPYC), summing to 55 s.", "Our DFT code, HSE06 single point (10 atoms, 64 k-points): 96 s on 16 vCPUs (Intel Xeon).", "Our DFT code, HSE06 single point with band energies (10 atoms, 64 k-points, bands at 3 k-points): 1.9 min on 16 vCPUs (Intel Xeon 6975P-C).", "Our DFT code, r²SCAN single point with band energies (10 atoms, 100 k-points, bands at 4 k-points): 31 s on 4 vCPUs (Intel Xeon Platinum 8124M).", "Our DFT code, r²SCAN DFPT permittivity and Born charges with their ground state (10 atoms, 25 k-points): 6.9 min on 4 vCPUs (AMD EPYC).", "Our DFT code, r²SCAN DFPT Γ-point phonons with their ground state (10 atoms, 25 k-points): 43 min on 4 vCPUs (Intel Xeon Platinum 8488C).", "pydefect, finite-size charge corrections, 11 runs: 2 to 3 s each on 4 vCPUs (AMD EPYC), summing to 28 s.", "Its runs, timed or not, include those on the perfect crystal, and any on an element, but not those behind its hull of competing phases."]}}